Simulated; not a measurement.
{"material": "amorphous Sm₀.₉Ti₀.₁O₁.₅₅ on Si", "family": "amorphous insulators on silicon, germanium and other cubic channels", "design": {"channel": "Si", "host": "Sm", "guest": "Ti", "share": 0.1, "nitrogen": 0}, "what": "one periodic stack of amorphous Sm₀.₉Ti₀.₁O₁.₅₅ and Si(001), with two interfaces", "formula": "Sm36Ti4O78Si88", "method": "A stack is periodic, with two abrupt interfaces on Si(001), and has no native oxide, interlayer, hydrogen or fixed charge. The insulator has just enough extra anions to take the electrons of the faces' cut bonds. The insulator was melted and quenched between the faces by the learned potential PET-MAD, with every mass set to 25 u, under restraints that keep the channel whole, its back bonds free of anions, the anions apart and the film unpolarised. Then r²SCAN relaxed it for up to about eight steps at one k-point, with the channel's inner planes held, and lined up the two sides by the potentials at their atoms. The insulator's edges are medians over 6 cells of the glass alone, which PET-MAD quenched and r²SCAN relaxed. They are from PBE0 with 1/ε∞ of exact exchange, in one snapshot of PET-MAD's zero-point and 300 K vibrations. The channel's edges are HSE06's at r²SCAN's lattice, with the valence edge raised as spin–orbit coupling raises r²SCAN's. The code is our DFT code, but for the channel's lattice and spin–orbit shift and the glass's ε∞, which are VASP's.", "check_against_measurements": {"summary": "This method failed its check, against internal photoemission from one group on 12 channels and photoemission from seven groups on silicon. Between channels, a change in the insulator's conduction edge over the channel's valence edge was 0.68 eV off (root mean square), where 0.5 was allowed and predicting no change gives 0.70. A change of insulator was 0.69 eV off for electrons, against 0.64, and 0.87 for holes, against 0.92. Without silica, both were about twice as far off as predicting no change. Against internal photoemission, the conduction edges of insulators other than silica lay 0.5 eV too low on silicon, on average, and 0.5 eV too high on germanium. Barriers for holes were 0.7 eV too high on average, and Al₂O₃'s and HfO₂'s on silicon 0.9 to 2.3 eV too high. Nine of the alloy channels weren't compared, SiGe among them. The channel's gap, which the barrier for electrons subtracts, is unchecked, as are the density, the permittivity and the bonds.", "properties": {}}, "known_limit": "Where our DFT code holds a lanthanide's 4f shell in the core, it uses pslibrary's PAW files with an added f projector. That projector was set by agreement with VASP, so a repeat in VASP isn't wholly independent.", "caveats": ["The potential feels no long-range field, and it sets where the ions near the interface end up, and so the interface's dipole. Melting eight pairs again in r²SCAN moved their mean barriers by up to 0.7 eV, and the standard errors leave that out.", "A stack has a gap if r²SCAN gives it over 0.3 eV at its one k-point. The others are averaged in, and the mean is unsound if they are the majority.", "The learned potential treated Sm as Y. DFT has Sm with its 4f shell in the core, so the edges leave out any 4f levels.", "By our own rule, a cell is partly crystallised if its cations' strongest Bragg peak is over half a perfect crystal's. Glassy ones have 0.15 to 0.4 of it, and some lie between.", "The hybrid's gaps of these glasses can miss those of real films by about 2 eV either way. Silica's is 9.9 eV against a measured 8.9 (Afanas'ev and Stesmans, 2000)."], "this_stack": {"electron_barrier_ev": 1.939, "hole_barrier_ev": 2.353, "r2scan_gap_at_one_k_point_ev": 1.157}, "mean_of_all_stacks": {"electron_barrier_ev": 1.658, "hole_barrier_ev": 2.634, "percent_with_a_gap": 100.0}, "partly_crystallised": false, "strongest_bragg_peak_of_the_cations": 0.451, "mean_atom_of_the_channel_faces": {"bonds_to_insulator_anions": 2.0, "bonds_to_insulator_cations": 0.0, "bonds_along_the_face": 0.0, "share_with_under_four_bonds": 0.0}, "largest_force_left_ev_angstrom": 0.105, "quench_ps": 14.1, "structure_from_learned_potential": {"lattice_angstrom": [[10.88, 0.0, 0.0], [0.0, 10.88, 0.0], [0.0, 0.0, 30.264]], "sites_fractional": [["Si", 0.0194, 0.0236, 0.4471], ["Si", 0.2229, 0.2414, 0.4531], ["Si", 0.9771, 0.4717, 0.4453], ["Si", 0.2737, 0.7665, 0.4569], ["Si", 0.4835, 0.9725, 0.4508], ["Si", 0.77, 0.2639, 0.4501], ["Si", 0.5248, 0.518, 0.4619], ["Si", 0.7349, 0.7288, 0.4457], ["Si", 0.1205, 0.3676, 0.402], ["Si", 0.3723, 0.1253, 0.41], ["Si", 0.1307, 0.8723, 0.4077], ["Si", 0.3766, 0.6184, 0.412], ["Si", 0.6219, 0.3762, 0.4099], ["Si", 0.8752, 0.1262, 0.4031], ["Si", 0.6219, 0.8705, 0.4034], ["Si", 0.8724, 0.6176, 0.4021], ["Si", 0.9974, 0.2476, 0.3571], ["Si", 0.2515, 0.001, 0.3613], ["Si", 0.0016, 0.7504, 0.3609], ["Si", 0.2513, 0.5004, 0.3621], ["Si", 0.4982, 0.2496, 0.3631], ["Si", 0.7484, 0.9983, 0.3599], ["Si", 0.4948, 0.7428, 0.3608], ["Si", 0.7435, 0.4947, 0.3594], ["Si", 0.125, 0.125, 0.3146], ["Si", 0.375, 0.375, 0.3146], ["Si", 0.125, 0.625, 0.3146], ["Si", 0.375, 0.875, 0.3146], ["Si", 0.625, 0.125, 0.3146], ["Si", 0.875, 0.375, 0.3146], ["Si", 0.625, 0.625, 0.3146], ["Si", 0.875, 0.875, 0.3146], ["Si", 0.0, 0.0, 0.2696], ["Si", 0.25, 0.25, 0.2696], ["Si", 0.0, 0.5, 0.2696], ["Si", 0.25, 0.75, 0.2696], ["Si", 0.5, 0.0, 0.2696], ["Si", 0.75, 0.25, 0.2696], ["Si", 0.5, 0.5, 0.2696], ["Si", 0.75, 0.75, 0.2696], ["Si", 0.125, 0.375, 0.2247], ["Si", 0.375, 0.125, 0.2247], ["Si", 0.125, 0.875, 0.2247], ["Si", 0.375, 0.625, 0.2247], ["Si", 0.625, 0.375, 0.2247], ["Si", 0.875, 0.125, 0.2247], ["Si", 0.625, 0.875, 0.2247], ["Si", 0.875, 0.625, 0.2247], ["Si", 0.0, 0.25, 0.1797], ["Si", 0.25, 0.0, 0.1797], ["Si", 0.0, 0.75, 0.1797], ["Si", 0.25, 0.5, 0.1797], ["Si", 0.5, 0.25, 0.1797], ["Si", 0.75, 0.0, 0.1797], ["Si", 0.5, 0.75, 0.1797], ["Si", 0.75, 0.5, 0.1797], ["Si", 0.125, 0.125, 0.1348], ["Si", 0.375, 0.375, 0.1348], ["Si", 0.125, 0.625, 0.1348], ["Si", 0.375, 0.875, 0.1348], ["Si", 0.625, 0.125, 0.1348], ["Si", 0.875, 0.375, 0.1348], ["Si", 0.625, 0.625, 0.1348], ["Si", 0.875, 0.875, 0.1348], ["Si", 0.0029, 0.9972, 0.0889], ["Si", 0.2541, 0.2478, 0.093], ["Si", 0.9983, 0.5019, 0.0889], ["Si", 0.2498, 0.7502, 0.0869], ["Si", 0.5014, 0.0017, 0.0892], ["Si", 0.7472, 0.2535, 0.0879], ["Si", 0.4943, 0.5068, 0.0888], ["Si", 0.7527, 0.7494, 0.091], ["Si", 0.1318, 0.3713, 0.0499], ["Si", 0.3799, 0.1343, 0.0456], ["Si", 0.1289, 0.8754, 0.04], ["Si", 0.3734, 0.63, 0.0391], ["Si", 0.6208, 0.3862, 0.0436], ["Si", 0.8796, 0.1272, 0.0454], ["Si", 0.6349, 0.879, 0.0466], ["Si", 0.8739, 0.6305, 0.0428], ["Si", 0.0272, 0.2341, 0.0042], ["Si", 0.237, 0.0339, 0.0008], ["Si", 0.9827, 0.7664, 0.995], ["Si", 0.2602, 0.4713, 0.9998], ["Si", 0.4805, 0.2786, 0.9985], ["Si", 0.7787, 0.9832, 0.0009], ["Si", 0.5246, 0.7514, 0.9995], ["Si", 0.7214, 0.534, 0.9985], ["O", 0.6531, 0.5892, 0.6191], ["Sm", 0.8409, 0.3177, 0.5484], ["Sm", 0.9276, 0.6793, 0.7214], ["Ti", 0.9027, 0.0316, 0.7148], ["Sm", 0.1553, 0.461, 0.5431], ["O", 0.8793, 0.3661, 0.4665], ["O", 0.2731, 0.9625, 0.7081], ["O", 0.3792, 0.0349, 0.8708], ["O", 0.7387, 0.5665, 0.8461], ["O", 0.9794, 0.1835, 0.7084], ["O", 0.1221, 0.1274, 0.4685], ["Sm", 0.8696, 0.5475, 0.6231], ["O", 0.8889, 0.0595, 0.8514], ["O", 0.6151, 0.1651, 0.8698], ["Sm", 0.306, 0.4582, 0.8943], ["Sm", 0.0344, 0.9284, 0.8106], ["Sm", 0.5394, 0.5041, 0.8142], ["O", 0.4392, 0.4704, 0.668], ["O", 0.4829, 0.7088, 0.5732], ["Sm", 0.8635, 0.3666, 0.7245], ["O", 0.8264, 0.3198, 0.6213], ["O", 0.6194, 0.6395, 0.9807], ["O", 0.9794, 0.3075, 0.9628], ["O", 0.3064, 0.0182, 0.953], ["O", 0.7907, 0.5448, 0.7008], ["Sm", 0.2623, 0.7543, 0.5823], ["O", 0.6954, 0.2652, 0.7062], ["O", 0.1964, 0.221, 0.8842], ["O", 0.2142, 0.2648, 0.6652], ["O", 0.8135, 0.0081, 0.7633], ["O", 0.2184, 0.7212, 0.5042], ["Sm", 0.1743, 0.5589, 0.7925], ["O", 0.8217, 0.0178, 0.6638], ["Sm", 0.4786, 0.4896, 0.5957], ["O", 0.1062, 0.5315, 0.8687], ["O", 0.8069, 0.5145, 0.5519], ["O", 0.5563, 0.0208, 0.4939], ["O", 0.1473, 0.8064, 0.6449], ["O", 0.7955, 0.7757, 0.4922], ["O", 0.0821, 0.8742, 0.5602], ["Sm", 0.183, 0.2066, 0.7378], ["O", 0.7599, 0.8329, 0.5763], ["Sm", 0.9472, 0.8924, 0.6171], ["Sm", 0.5297, 0.6866, 0.8988], ["Sm", 0.6737, 0.6597, 0.5451], ["O", 0.5769, 0.3011, 0.7956], ["O", 0.9639, 0.5534, 0.7815], ["O", 0.2761, 0.5341, 0.5964], ["Sm", 0.2944, 0.0815, 0.6338], ["O", 0.1115, 0.1079, 0.7973], ["O", 0.8823, 0.8792, 0.9808], ["Ti", 0.8661, 0.6402, 0.822], ["Sm", 0.4823, 0.1673, 0.5424], ["O", 0.7287, 0.0284, 0.9531], ["O", 0.5471, 0.5111, 0.7453], ["O", 0.5237, 0.7078, 0.8274], ["Sm", 0.2178, 0.4725, 0.6754], ["O", 0.0135, 0.4449, 0.6673], ["O", 0.2595, 0.322, 0.4954], ["O", 0.6606, 0.8787, 0.8804], ["O", 0.9559, 0.9726, 0.4918], ["Sm", 0.7565, 0.9926, 0.5286], ["Ti", 0.1682, 0.8295, 0.7007], ["Sm", 0.5416, 0.0284, 0.9201], ["Sm", 0.5583, 0.8628, 0.6146], ["O", 0.2987, 0.125, 0.5641], ["O", 0.1493, 0.7608, 0.8153], ["O", 0.0442, 0.5391, 0.4861], ["O", 0.7275, 0.2082, 0.498], ["O", 0.5464, 0.2219, 0.955], ["O", 0.1898, 0.4039, 0.744], ["O", 0.6303, 0.6316, 0.4665], ["Sm", 0.0048, 0.7308, 0.517], ["O", 0.0908, 0.0627, 0.622], ["O", 0.0163, 0.7031, 0.948], ["O", 0.5552, 0.82, 0.6894], ["O", 0.8801, 0.28, 0.7895], ["O", 0.6093, 0.0469, 0.5816], ["O", 0.1797, 0.4943, 0.9559], ["Sm", 0.6729, 0.182, 0.6358], ["O", 0.3781, 0.8728, 0.467], ["O", 0.8716, 0.3446, 0.8832], ["O", 0.3791, 0.1808, 0.752], ["O", 0.0402, 0.6175, 0.5724], ["Sm", 0.442, 0.17, 0.8198], ["O", 0.1145, 0.9479, 0.8851], ["Sm", 0.0169, 0.2476, 0.636], ["O", 0.7754, 0.4777, 0.9532], ["Sm", 0.0007, 0.2319, 0.8449], ["O", 0.5572, 0.0188, 0.7878], ["O", 0.3333, 0.6572, 0.9007], ["O", 0.0437, 0.3054, 0.5637], ["Sm", 0.6469, 0.8463, 0.809], ["O", 0.4992, 0.829, 0.9545], ["Sm", 0.6002, 0.6154, 0.6892], ["Sm", 0.849, 0.9233, 0.9014], ["O", 0.1628, 0.667, 0.7212], ["O", 0.9011, 0.73, 0.654], ["O", 0.5247, 0.4725, 0.8922], ["Sm", 0.7304, 0.1595, 0.8046], ["O", 0.0155, 0.893, 0.7251], ["O", 0.8853, 0.0987, 0.5674], ["O", 0.921, 0.7746, 0.8579], ["O", 0.3386, 0.461, 0.824], ["Sm", 0.9758, 0.4739, 0.9265], ["Sm", 0.6787, 0.341, 0.9056], ["Sm", 0.1498, 0.7308, 0.8869], ["O", 0.5048, 0.4847, 0.5131], ["Sm", 0.4705, 0.9905, 0.7204], ["O", 0.8018, 0.7391, 0.778], ["Sm", 0.091, 0.0784, 0.5473], ["Sm", 0.5087, 0.3242, 0.7211], ["O", 0.372, 0.3766, 0.981], ["Ti", 0.2336, 0.0634, 0.8978], ["O", 0.3665, 0.9022, 0.6137], ["O", 0.122, 0.1248, 0.987], ["O", 0.5551, 0.2983, 0.5892], ["O", 0.4932, 0.1194, 0.6687]]}, "structure_after_r2scan": {"lattice_angstrom": [[10.88, 0.0, 0.0], [0.0, 10.88, 0.0], [0.0, 0.0, 30.264]], "sites_fractional": [["Si", 0.0241, 0.0238, 0.4443], ["Si", 0.2282, 0.2413, 0.4485], ["Si", 0.9736, 0.4744, 0.4436], ["Si", 0.2745, 0.7633, 0.454], ["Si", 0.4832, 0.9681, 0.4477], ["Si", 0.7706, 0.2641, 0.4465], ["Si", 0.5269, 0.5167, 0.4558], ["Si", 0.7314, 0.7318, 0.4378], ["Si", 0.12, 0.3709, 0.4012], ["Si", 0.3752, 0.1242, 0.4079], ["Si", 0.1316, 0.87, 0.4063], ["Si", 0.376, 0.6171, 0.4095], ["Si", 0.623, 0.3742, 0.4066], ["Si", 0.8764, 0.1244, 0.4016], ["Si", 0.617, 0.8721, 0.3985], ["Si", 0.873, 0.6176, 0.399], ["Si", 0.9981, 0.2485, 0.3566], ["Si", 0.2518, 0.0001, 0.3603], ["Si", 0.0025, 0.7507, 0.3596], ["Si", 0.2503, 0.5003, 0.3606], ["Si", 0.4985, 0.2481, 0.3611], ["Si", 0.7487, 0.9992, 0.3583], ["Si", 0.4919, 0.7406, 0.3585], ["Si", 0.7437, 0.494, 0.3576], ["Si", 0.125, 0.125, 0.3146], ["Si", 0.375, 0.375, 0.3146], ["Si", 0.125, 0.625, 0.3146], ["Si", 0.375, 0.875, 0.3146], ["Si", 0.625, 0.125, 0.3146], ["Si", 0.875, 0.375, 0.3146], ["Si", 0.625, 0.625, 0.3146], ["Si", 0.875, 0.875, 0.3146], ["Si", 0.0, 0.0, 0.2696], ["Si", 0.25, 0.25, 0.2696], ["Si", 0.0, 0.5, 0.2696], ["Si", 0.25, 0.75, 0.2696], ["Si", 0.5, 0.0, 0.2696], ["Si", 0.75, 0.25, 0.2696], ["Si", 0.5, 0.5, 0.2696], ["Si", 0.75, 0.75, 0.2696], ["Si", 0.125, 0.375, 0.2247], ["Si", 0.375, 0.125, 0.2247], ["Si", 0.125, 0.875, 0.2247], ["Si", 0.375, 0.625, 0.2247], ["Si", 0.625, 0.375, 0.2247], ["Si", 0.875, 0.125, 0.2247], ["Si", 0.625, 0.875, 0.2247], ["Si", 0.875, 0.625, 0.2247], ["Si", 0.0, 0.25, 0.1797], ["Si", 0.25, 0.0, 0.1797], ["Si", 0.0, 0.75, 0.1797], ["Si", 0.25, 0.5, 0.1797], ["Si", 0.5, 0.25, 0.1797], ["Si", 0.75, 0.0, 0.1797], ["Si", 0.5, 0.75, 0.1797], ["Si", 0.75, 0.5, 0.1797], ["Si", 0.125, 0.125, 0.1348], ["Si", 0.375, 0.375, 0.1348], ["Si", 0.125, 0.625, 0.1348], ["Si", 0.375, 0.875, 0.1348], ["Si", 0.625, 0.125, 0.1348], ["Si", 0.875, 0.375, 0.1348], ["Si", 0.625, 0.625, 0.1348], ["Si", 0.875, 0.875, 0.1348], ["Si", 0.0028, 0.9983, 0.0896], ["Si", 0.2507, 0.2494, 0.0935], ["Si", 0.9984, 0.5009, 0.09], ["Si", 0.2497, 0.7503, 0.0885], ["Si", 0.4997, 0.0027, 0.0904], ["Si", 0.7474, 0.2536, 0.0889], ["Si", 0.4957, 0.5048, 0.0895], ["Si", 0.751, 0.7515, 0.0917], ["Si", 0.1264, 0.3696, 0.0497], ["Si", 0.3752, 0.1324, 0.0476], ["Si", 0.1298, 0.8759, 0.0419], ["Si", 0.3725, 0.629, 0.0417], ["Si", 0.6207, 0.3823, 0.0441], ["Si", 0.8799, 0.13, 0.0466], ["Si", 0.6312, 0.8818, 0.0478], ["Si", 0.8741, 0.6294, 0.0456], ["Si", 0.0258, 0.2317, 0.0026], ["Si", 0.2363, 0.032, 0.0017], ["Si", 0.9817, 0.7677, 0.9996], ["Si", 0.2592, 0.4734, 0.0034], ["Si", 0.4741, 0.2745, 0.0013], ["Si", 0.7765, 0.9871, 0.0037], ["Si", 0.5217, 0.7491, 0.003], ["Si", 0.7224, 0.5349, 0.0019], ["O", 0.6595, 0.6153, 0.617], ["Sm", 0.8298, 0.3218, 0.548], ["Sm", 0.9646, 0.672, 0.7182], ["Ti", 0.9192, 0.0312, 0.7125], ["Sm", 0.1681, 0.4688, 0.5377], ["O", 0.8763, 0.3674, 0.4636], ["O", 0.2842, 0.9747, 0.7067], ["O", 0.3775, 0.0218, 0.8699], ["O", 0.7516, 0.5931, 0.8324], ["O", 0.9938, 0.1827, 0.7062], ["O", 0.1268, 0.1291, 0.4628], ["Sm", 0.8809, 0.5612, 0.6195], ["O", 0.8918, 0.0543, 0.8541], ["O", 0.6086, 0.1636, 0.8716], ["Sm", 0.3166, 0.4392, 0.9009], ["Sm", 0.0297, 0.9225, 0.8079], ["Sm", 0.5601, 0.4952, 0.8152], ["O", 0.4658, 0.4605, 0.6626], ["O", 0.4891, 0.7124, 0.5661], ["Sm", 0.881, 0.3681, 0.7272], ["O", 0.8404, 0.3375, 0.6237], ["O", 0.6192, 0.639, 0.9855], ["O", 0.9758, 0.2966, 0.9591], ["O", 0.3079, 0.0101, 0.9545], ["O", 0.7968, 0.5505, 0.7082], ["Sm", 0.2698, 0.7543, 0.5791], ["O", 0.7116, 0.2613, 0.7077], ["O", 0.2228, 0.2194, 0.8863], ["O", 0.2344, 0.2732, 0.6637], ["O", 0.8456, 0.0084, 0.7633], ["O", 0.2217, 0.7106, 0.5004], ["Sm", 0.2057, 0.5497, 0.7947], ["O", 0.829, 0.0163, 0.6631], ["Sm", 0.4993, 0.492, 0.5909], ["O", 0.1199, 0.5201, 0.8695], ["O", 0.8122, 0.5254, 0.5476], ["O", 0.5624, 0.0112, 0.4899], ["O", 0.1532, 0.8042, 0.6442], ["O", 0.7902, 0.7892, 0.4827], ["O", 0.1038, 0.8839, 0.5564], ["Sm", 0.1959, 0.1962, 0.7376], ["O", 0.8095, 0.8233, 0.5668], ["Sm", 0.9643, 0.8974, 0.6158], ["Sm", 0.5447, 0.6765, 0.9022], ["Sm", 0.6793, 0.6697, 0.5369], ["O", 0.5879, 0.2968, 0.7938], ["O", 0.9922, 0.5389, 0.781], ["O", 0.2912, 0.5351, 0.5946], ["Sm", 0.3169, 0.0866, 0.6323], ["O", 0.1251, 0.1052, 0.8004], ["O", 0.8802, 0.8803, 0.9876], ["Ti", 0.9039, 0.6375, 0.8206], ["Sm", 0.5023, 0.1738, 0.5346], ["O", 0.7355, 0.0351, 0.9551], ["O", 0.5136, 0.5161, 0.7464], ["O", 0.5237, 0.7021, 0.8291], ["Sm", 0.2443, 0.4826, 0.675], ["O", 0.0297, 0.4706, 0.6708], ["O", 0.2681, 0.3154, 0.4919], ["O", 0.6754, 0.8632, 0.885], ["O", 0.9659, 0.9766, 0.4904], ["Sm", 0.7666, 0.994, 0.5237], ["Ti", 0.1904, 0.836, 0.6988], ["Sm", 0.5418, 0.0149, 0.921], ["Sm", 0.5739, 0.8517, 0.6154], ["O", 0.317, 0.1314, 0.5608], ["O", 0.1553, 0.7532, 0.8164], ["O", 0.0355, 0.5447, 0.4845], ["O", 0.7226, 0.2071, 0.4933], ["O", 0.5324, 0.2098, 0.9581], ["O", 0.2157, 0.399, 0.7438], ["O", 0.6308, 0.6316, 0.4593], ["Sm", 0.9979, 0.7433, 0.5159], ["O", 0.1067, 0.072, 0.6202], ["O", 0.0132, 0.7141, 0.9509], ["O", 0.5668, 0.8169, 0.6908], ["O", 0.8957, 0.2733, 0.7916], ["O", 0.6177, 0.0382, 0.5791], ["O", 0.1794, 0.5023, 0.9597], ["Sm", 0.6968, 0.1769, 0.6353], ["O", 0.377, 0.871, 0.465], ["O", 0.8682, 0.3571, 0.8823], ["O", 0.3939, 0.1701, 0.7557], ["O", 0.0518, 0.6285, 0.5727], ["Sm", 0.4258, 0.1997, 0.8271], ["O", 0.1123, 0.9496, 0.888], ["Sm", 0.0351, 0.2627, 0.6345], ["O", 0.7778, 0.4871, 0.9557], ["Sm", 0.0099, 0.2313, 0.8488], ["O", 0.5883, 0.9975, 0.7886], ["O", 0.3454, 0.6423, 0.901], ["O", 0.0504, 0.3139, 0.5603], ["Sm", 0.6735, 0.8221, 0.8117], ["O", 0.4929, 0.821, 0.9573], ["Sm", 0.6088, 0.613, 0.6916], ["Sm", 0.8711, 0.9128, 0.9071], ["O", 0.1982, 0.676, 0.7214], ["O", 0.8964, 0.7399, 0.6552], ["O", 0.5432, 0.461, 0.8958], ["Sm", 0.7332, 0.1492, 0.8063], ["O", 0.0385, 0.8994, 0.7205], ["O", 0.8876, 0.1089, 0.5678], ["O", 0.9408, 0.7548, 0.8649], ["O", 0.3585, 0.4112, 0.8291], ["Sm", 0.9774, 0.4827, 0.928], ["Sm", 0.687, 0.3218, 0.9148], ["Sm", 0.1618, 0.7304, 0.8895], ["O", 0.5097, 0.4793, 0.5069], ["Sm", 0.4887, 0.9878, 0.7241], ["O", 0.8718, 0.7601, 0.7804], ["Sm", 0.1057, 0.0928, 0.5442], ["Sm", 0.5156, 0.3149, 0.72], ["O", 0.3689, 0.3768, 0.9833], ["Ti", 0.2397, 0.0568, 0.8989], ["O", 0.3801, 0.8936, 0.618], ["O", 0.1232, 0.1236, 0.9865], ["O", 0.6056, 0.302, 0.579], ["O", 0.5107, 0.1262, 0.6696]]}, "definitions": "The barrier for holes is the channel's valence edge less the insulator's, and that for electrons is the insulator's conduction edge less the channel's. By our own rule, the glass's valence edge passes over one filled level for every 20 anions, which in oxides usually puts it 0.2 to 0.7 eV under the highest, and with nitrogen can put it further. Its conduction edge passes over up to as many empty levels that are spread over fewer than ten atoms.", "run_times": ["r²SCAN and HSE06 on the channel's crystal in our DFT code (8 atoms): 26 s on 16 vCPUs (Intel Xeon).", "melt, quench and vibrations of the glass with PET-MAD, 6 runs (97 atoms): 1,879 to 2,250 s each on 4 vCPUs (AMD EPYC).", "r²SCAN relaxation of the glass in our DFT code, 6 runs (97 atoms): 173 to 703 s each on 16 vCPUs (AMD EPYC, Intel Xeon).", "levels of the glass in our DFT code, once with HSE06 and twice with dielectric-dependent PBE0, 6 runs (97 atoms): 333 to 604 s each on 16 vCPUs (AMD EPYC, Intel Xeon).", "melt and quench of the insulator on the channel with PET-MAD, 10 runs (206 atoms): 610 to 1,361 s each on 16 vCPUs (AMD EPYC, Intel Xeon).", "r²SCAN relaxation of the stack in our DFT code, 10 runs (206 atoms): 108 to 356 s each on 16 vCPUs (AMD EPYC, Intel Xeon)."]}